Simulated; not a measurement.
{"formula": "Li2MoO4", "space_group": "R-3", "property": "Seebeck coefficient against doping and temperature", "of": {"carriers": "electrons"}, "method": {"name": "Boltzmann equation at a constant relaxation time, on r²SCAN's bands with spin–orbit coupling", "program": "The DFT code and BoltzTraP2 26.3.1", "known_error": "In our only tests with gaps over 1 eV in r²SCAN, on three oxides and TiCoSb, whose gaps reach 2.2 eV, it fell short of all 14 measured coefficients, typically by a third."}, "notes": ["BoltzTraP2 interpolated the bands from 16 k-points that symmetry leaves distinct, and misses further points near the edges by about 4 meV.", "Each mass is that of one parabolic band with as many electrons and the same conductivity or Seebeck coefficient.", "The values without an axis are for grains of all orientations side by side.", "While one sign of carrier conducts, the coefficient depends on how the relaxation time changes with energy, and not on its length. The second set of values has scattering in proportion to the density of states, which in doped crystals missed measurements by more, nearly always falling short, and sometimes had the wrong sign.", "Doping only moves the Fermi level in the static crystal's bands, which is crude at 10²¹ per cm³. Phonon drag and polarons are left out, and whether the crystal can be so doped or so heated isn't calculated.", "The remaining notes are on the crystal's structure and ground state.", "In a wide-gap oxide of Ti, V, Nb, Ta, Mo or W, the gap in r²SCAN is typically 0 to 15% below the measured edge of absorption, by our tests."], "caution": "Some of these results are doubtful; see the notes after them.", "values": {"net_doping_per_cm3": [1e+18, 1e+19, 1e+20, 1e+21], "seebeck_coefficient_microvolt_per_K": {"300 K": [-796, -598, -400, -207], "600 K": [-871, -672, -474, -277], "900 K": [-899, -701, -502, -304]}, "seebeck_coefficient_with_scattering_by_density_of_states_microvolt_per_K": {"300 K": [-753, -554, -357, -166], "600 K": [-847, -648, -450, -255], "900 K": [-885, -686, -488, -290]}, "seebeck_coefficient_by_axis_microvolt_per_K": {"a": {"300 K": [-806, -608, -410, -217], "600 K": [-877, -679, -480, -283], "900 K": [-902, -704, -505, -307]}, "c": {"300 K": [-781, -583, -385, -191], "600 K": [-861, -662, -464, -267], "900 K": [-893, -695, -496, -298]}}, "conductivity_over_relaxation_time_1e18_per_ohm_m_s": {"300 K": [0.0005, 0.005, 0.049, 0.43], "600 K": [0.00027, 0.0027, 0.027, 0.25], "900 K": [0.0002, 0.002, 0.02, 0.19]}, "conductivity_over_relaxation_time_by_axis_1e18_per_ohm_m_s": {"a": {"300 K": [0.00043, 0.0043, 0.043, 0.38], "600 K": [0.00025, 0.0025, 0.025, 0.24], "900 K": [0.00019, 0.0019, 0.019, 0.18]}, "c": {"300 K": [0.00063, 0.0063, 0.061, 0.52], "600 K": [0.0003, 0.003, 0.03, 0.28], "900 K": [0.00021, 0.0021, 0.021, 0.21]}}, "fermi_level_above_the_conduction_band_bottom_eV": {"300 K": [-0.2, -0.14, -0.08, -0.02], "600 K": [-0.45, -0.33, -0.21, -0.09], "900 K": [-0.71, -0.53, -0.35, -0.17]}, "conductivity_mass_in_electron_masses": {"300 K": [57, 57, 58, 66], "600 K": [100, 100, 110, 110], "900 K": [140, 140, 140, 150]}, "seebeck_mass_in_electron_masses": {"300 K": [10, 10, 10, 10], "600 K": [9.3, 9.3, 9.3, 9.1], "900 K": [7.7, 7.7, 7.7, 7.5]}, "highest_power_factor_over_relaxation_time_1e10_W_per_m_K2_s": {"300 K": 1.8, "600 K": 2.0, "900 K": 1.8}, "doping_at_that_power_factor_per_cm3": {"300 K": 1e+21, "600 K": 1e+21, "900 K": 1e+21}, "seebeck_coefficient_at_that_power_factor_microvolt_per_K": {"300 K": -207, "600 K": -277, "900 K": -304}, "gap_of_these_bands_eV": 4.84}, "structure": {"cell": {"a": 14.309, "c": 9.535}, "sites": [["Li", "18f", 0.0191, 0.2116, 0.4138], ["Li", "18f", 0.0231, 0.2139, 0.0849], ["Mo", "18f", 0.0194, 0.215, 0.7493], ["O", "18f", 0.0014, 0.3282, 0.7482], ["O", "18f", 0.0876, 0.2138, 0.5952], ["O", "18f", 0.0896, 0.2152, 0.9028], ["O", "18f", 0.0985, 0.2086, 0.2498]], "relaxed_in": "r²SCAN", "starting_structure": "a measured one from the Crystallography Open Database"}, "ground_state": {"method": "r²SCAN", "program": "dft", "energy_above_hull_meV_per_atom": 0, "magnetic_order": "none"}, "notes_on_the_results": {"notes": ["The electrons are so heavy that they may hop rather than move in bands, which the calculation assumes.", "The bands have a gap of 4.84 eV, against a gap of 4.84 eV without spin–orbit coupling.", "Within 0.3 eV of their bottom, the conduction bands have minima at the zone-boundary point k = (0.5, 0.5, 0) (one valley), at the zone-boundary point k = (0, 1, 0.5) (one valley, shared by 2 bands, 0.04 eV higher), at the zone-boundary point k = (0.5, 0.5, 0) (one valley, 0.10 eV higher), at a point near k = (0, 0, 0.56) (2 valleys, 0.12 eV higher) and further off at other points. Here k is in the reciprocal axes of the conventional cell. Valleys with a barrier of under 15 meV between them count as one.", "The highest power factor is sought among the dopings of 10¹⁷ to 10²¹ per cm³ that give the coefficient the carriers' own sign, and leave the Fermi level within 0.5 eV of the gap. At 300, 600 and 900 K it is still rising at one of those limits."]}, "run_times": {"this_property": ["r²SCAN+SOC single point with band energies, 2 runs (42 atoms, 3×3×3 k-mesh): 34 s (bands at 16 k-points) and 45 s (bands at 36 k-points) on 16 vCPUs (Intel Xeon).", "BoltzTraP2, band interpolation and Boltzmann transport (42 atoms, 44 bands, 16 irreducible k-points): 5 s on 4 vCPUs (Intel Xeon).", "BoltzTraP2, band interpolation and search for valleys (42 atoms, 44 bands, 16 irreducible k-points): 2 s on 4 vCPUs (Intel Xeon).", "Together these used 22 vCPU-minutes."]}}